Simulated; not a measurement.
{"material": "Y on GaAs(110)", "family": "semiconductors under one contact", "design": {"semiconductor": "GaAs", "face": "(110)", "contact": "Y"}, "name": "Y on GaAs(110)", "semiconductor": "GaAs", "semiconductor_face": "(110)", "contact": "Y", "contact_structure": "hcp", "contact_space_group": "P6_3/mmc", "spin": "none, so any magnetic order is left out", "terminating_element": null, "segregated_element": null, "method": "Periodic cells of alternating semiconductor and contact, each with two interfaces and its own orientation of the contact, which takes the strain. The learned potential PET-MAD chose each cell's endings and arrangement. Our DFT code then relaxed all but the semiconductor's middle in r²SCAN (PAW, 480 eV). A barrier joins r²SCAN's Fermi level to the bulk's HSE06 band edges through the electrostatic potential in that middle, with spin–orbit coupling in the valence edge. It and the interface energy are means of the cell's two interfaces. The interface energy is against the bulk semiconductor and the strained contact, whose strain energy is the learned potential's, at the chemical potentials given, and against the pure element for any added atoms. A relaxation has settled once its forces are under 0.12 eV/Å and the next step promises under 0.03 eV, or once they are under 0.35 eV/Å and two steps have gained under 0.03 eV.", "check_against_measurements": {"summary": "The calculated electron barriers were compared with 84 published values, for cleanly laid metals and a few silicides on 16 semiconductors, and their difference between two semiconductors under one contact was 0.42 eV off (root mean square), or 0.38 eV without two partly finished cases. Diamond, SiC, GaN and ZnO were then set aside, as their barriers had been 0.6 to 1.2 eV off in separate checks of changing the contact, and on the other eleven it was 0.30 eV off, against 0.58 eV for predicting none, with barriers that were 0.16 eV too low on average, and nearly 0.4 eV on ZnS, ZnTe and CdTe. The difference between two contacts on one III–V crystal was worse than predicting none, and so was that between two nitrides or other such compounds on Si or Ge. On Ge, counting a later comparison, six of the seven contacts that were calculated under 0.35 eV measure 0.49 to 0.60. The ordered alloys, InAs, GaSb, AlSb, AlP, BP, BAs, BeTe, CdSe, the polar faces of CdS, compound contacts on any of these but Si and Ge, hole barriers, interface energies and the effect of changing the face are unchecked.", "properties": {"electron barrier": {"bar": "missed, with an error in a change of 0.42 eV, against a bar of 0.40 and 1.50 for predicting no change, once two partly finished cases are counted", "least_change_taken_as_resolved": "0.45 eV"}}, "failed": {"a barrier's change between two contacts on one III–V crystal": "an error in a change of 0.22 eV, against a bar of 0.40 and 0.17 for predicting no change", "a barrier's change between two nitrides or other such compounds on Si or Ge": "an error in a change of 0.36 eV, against a bar of 0.40 and 0.26 for predicting no change"}}, "notes": ["arsenic's chemical potential is against its layers as r²SCAN relaxed them, which lie much further apart than in grey arsenic", "every interface is clean and at 0 K; the search lets the outer 3 to 4 Å of each crystal mix, which for a reactive metal can take up most or all of the contact, as that may be only 11 Å thick", "the search is short and can miss the lowest arrangement, and the barriers have no image lowering or band bending", "the k-mesh is shifted to leave out the zone's centre, so states at a band's very edge aren't sampled; a negative barrier means that the Fermi level lies in the band, and its size is rough", "VASP supplied the band edges' small steps from the k-mesh to the true extrema, and the spin–orbit shift"], "caution": "Some of these results are doubtful; see the notes after them.", "electron_barrier_eV": 0.64, "hole_barrier_eV": 0.59, "hse06_band_gap_eV": 1.23, "interface_energy_J_per_m2": -3.47, "values_are": "means over the cells", "cells_without_a_result": 0, "barrier_standard_error_eV": 0.2, "barrier_standard_error_is": "from the difference between a cell's two interfaces", "chemical_potentials_against_the_elements_eV": {"Ga": -0.45, "As": -0.45, "Y": 0.0}, "cells": [{"contact_face": "(0001)", "contact_strains_percent": [3.0, -6.1], "area_angstrom2": 113.7, "formula": "As71Ga66Y52", "electron_barrier_eV": 0.64, "hole_barrier_eV": 0.59, "interface_energy_J_per_m2": -3.47, "rough_electron_barriers_at_the_semiconductors_upper_and_lower_faces_from_the_field_in_its_middle_eV": [0.84, 0.43], "depth_of_the_deepest_atom_whose_bonding_differs_from_the_bulks_angstrom": 4.0, "k_mesh": [4, 2, 1], "largest_force_eV_per_angstrom": 0.096, "relaxation_settled": true, "thickest_mixed_layer_angstrom": 8.9, "contact_atoms": 52, "contact_atoms_over_3.6_angstrom_from_the_semiconductors": 0, "structure_from_the_learned_potential": {"lattice_angstrom": [[-8.019, 5.671, 0.0], [-4.01, -11.341, 0.0], [-3.138, 0.83, 40.841]], "species": ["As", "Y", "Y", "Y", "Y", "Y", "Y", "Y", "Y", "Y", "As", "As", "As", "Y", "Ga", "As", "Y", "As", "Ga", "Y", "Y", "Y", "Y", "Y", "Y", "As", "As", "Y", "As", "Ga", "As", "Ga", "As", "Y", "Y", "Ga", "Ga", "Y", "Ga", "Ga", "As", "Ga", "Ga", "Ga", "Ga", "As", "As", "As", "As", "Ga", "As", "Ga", "As", "Ga", "As", "Ga", "As", "Ga", "As", "Ga", "As", "Ga", "As", "Ga", "As", "Ga", "As", "Ga", "As", "Ga", "As", "Ga", "As", "Ga", "As", "Ga", "As", "Ga", "As", "Ga", "As", "Ga", "As", "Ga", "As", "Ga", "As", "Ga", "As", "Ga", "As", "Ga", "As", "Ga", "As", "Ga", "As", "Ga", "As", "Ga", "As", "Ga", "As", "Ga", "As", "Ga", "As", "Ga", "As", "Ga", "As", "Ga", "As", "Ga", "As", "Ga", "As", "Ga", "As", "As", "As", "As", "As", "Ga", "Ga", "Ga", "Ga", "Ga", "As", "Ga", "Ga", "Ga", "As", "Ga", "Ga", "As", "As", "As", "As", "Y", "Ga", "As", "Ga", "Y", "Y", "Y", "As", "Y", "Ga", "As", "Ga", "As", "Ga", "Y", "Y", "Y", "Y", "Ga", "Y", "Y", "Y", "Ga", "As", "As", "As", "As", "As", "Ga", "Y", "Y", "Y", "Y", "Y", "Y", "Y", "Y", "Y", "As", "Ga", "Y", "Y", "Y", "Y", "Y", "Y", "Y", "Y", "Y", "Y"], "cartesian_positions_angstrom": [[-6.913, -1.834, -17.057], [-6.102, -4.663, -17.394], [-7.481, 5.97, -17.462], [-4.212, -7.754, -16.909], [-1.161, -5.899, -16.055], [-1.12, -2.361, -15.855], [-2.673, 1.096, -15.805], [-6.159, 1.166, -16.304], [-8.322, -7.13, -16.083], [-9.056, -3.804, -15.535], [-3.59, -4.042, -15.946], [-10.746, -6.046, -14.707], [-10.822, -1.907, -14.457], [-5.414, -1.873, -14.411], [-2.552, -0.977, -13.784], [-6.83, -8.07, -13.692], [-5.251, -5.867, -14.21], [-7.198, -3.883, -13.479], [-7.544, 0.74, -13.631], [-7.901, 3.6, -12.66], [-2.352, -4.306, -13.097], [-4.28, -9.667, -12.962], [-4.322, 1.23, -12.532], [-8.874, -5.956, -12.53], [-8.957, -1.907, -12.273], [-3.88, -6.298, -11.707], [-5.54, -1.096, -11.481], [-5.552, -3.938, -11.177], [-1.866, -3.006, -10.586], [-5.446, 3.192, -10.661], [-1.951, 1.113, -10.39], [-7.593, 5.453, -10.369], [-9.999, -3.913, -10.33], [-7.383, 0.931, -10.36], [-6.206, -7.451, -10.658], [-3.362, -0.931, -10.22], [-8.018, -5.424, -9.86], [-2.914, -5.32, -9.27], [-7.26, -2.337, -9.678], [-5.36, -3.595, -8.315], [-8.5, -0.86, -8.252], [-6.182, -8.805, -8.082], [-6.063, 2.76, -8.127], [-10.174, -2.827, -8.052], [-1.874, -2.547, -7.931], [-7.863, 4.43, -8.056], [-4.048, -1.467, -7.93], [-4.286, -7.283, -7.982], [-8.064, -7.113, -8.004], [-4.01, 0.0, -6.015], [-6.015, -4.253, -6.015], [-8.019, -5.671, -6.015], [-6.015, 1.418, -6.015], [-4.01, -11.341, -6.015], [-2.005, -4.253, -6.015], [-4.01, -5.671, -6.015], [-2.005, 1.418, -6.015], [-8.019, 0.0, -6.015], [-10.024, -4.253, -6.015], [-6.015, -8.506, -4.01], [-4.01, -1.418, -4.01], [-6.015, -2.835, -4.01], [-8.019, -7.088, -4.01], [-10.024, -2.835, -4.01], [-8.019, 4.253, -4.01], [-2.005, -2.835, -4.01], [-4.01, -7.088, -4.01], [-6.015, 2.835, -4.01], [-8.019, -1.418, -4.01], [-4.01, -5.671, -2.005], [-2.005, 1.418, -2.005], [-4.01, 0.0, -2.005], [-6.015, -4.253, -2.005], [-8.019, 0.0, -2.005], [-10.024, -4.253, -2.005], [0.0, 0.0, -2.005], [-2.005, -4.253, -2.005], [-8.019, -5.671, -2.005], [-6.015, 1.418, -2.005], [-2.005, -2.835, 0.0], [-4.01, -7.088, 0.0], [-6.015, -8.506, 0.0], [-4.01, -1.418, 0.0], [-6.015, 2.835, 0.0], [-8.019, -1.418, 0.0], [-10.024, -2.835, 0.0], [-8.019, 4.253, 0.0], [-6.015, -2.835, 0.0], [-8.019, -7.088, 0.0], [0.0, 0.0, 2.005], [-2.005, -4.253, 2.005], [-4.01, -5.671, 2.005], [-6.015, -9.924, 2.005], [-8.019, -5.671, 2.005], [-6.015, 1.418, 2.005], [-8.019, 0.0, 2.005], [-10.024, -4.253, 2.005], [-4.01, 0.0, 2.005], [-6.015, -4.253, 2.005], [-10.024, -2.835, 4.01], [-8.019, 4.253, 4.01], [-2.005, -2.835, 4.01], [-4.01, -7.088, 4.01], [-6.015, -2.835, 4.01], [-8.019, -7.088, 4.01], [-6.015, 2.835, 4.01], [-8.019, -1.418, 4.01], [-6.015, -8.506, 4.01], [-4.01, -1.418, 4.01], [-8.019, 0.0, 6.015], [-10.024, -4.253, 6.015], [0.0, 0.0, 6.015], [-2.005, -4.253, 6.015], [-4.01, 0.0, 6.015], [-6.015, -4.253, 6.015], [-8.019, -5.671, 6.015], [-6.015, 1.418, 6.015], [-4.01, -5.671, 6.015], [-2.005, 1.418, 6.015], [-7.951, 4.105, 7.85], [-7.99, -7.111, 8.023], [-3.998, -6.946, 8.147], [-8.077, -1.414, 8.038], [-5.914, 2.715, 8.044], [-2.051, -2.767, 7.914], [-5.937, -8.443, 7.968], [-6.061, -2.835, 8.057], [-10.104, -2.854, 8.093], [-4.03, -1.37, 8.104], [-8.02, 5.354, 9.858], [-4.165, -5.514, 10.282], [-8.124, 0.173, 9.93], [-6.182, -4.056, 10.222], [-8.14, -6.014, 10.232], [-3.587, 0.005, 10.197], [-10.136, -4.339, 10.069], [-1.988, -3.936, 10.039], [-1.748, 1.484, 9.907], [-5.941, 1.401, 10.164], [-5.618, -1.445, 11.623], [-8.512, 3.491, 11.604], [-8.386, -0.913, 12.184], [-4.479, -6.384, 12.728], [-5.035, 3.003, 12.368], [-4.145, -9.828, 12.227], [-8.358, -3.894, 12.296], [-4.963, 0.388, 13.751], [-10.416, 1.369, 12.813], [-2.733, -0.797, 12.706], [-6.262, -8.046, 12.976], [-5.428, -4.091, 13.497], [-9.963, -5.972, 13.605], [-10.307, -1.809, 13.519], [-7.647, -0.196, 14.832], [-8.395, 4.103, 14.55], [-2.766, 1.554, 15.137], [-4.216, -1.957, 15.244], [-7.295, -3.077, 15.354], [-3.384, -6.061, 15.879], [-7.209, -6.172, 14.961], [-10.196, -3.938, 15.492], [-5.637, 3.336, 15.68], [-9.692, 1.871, 15.708], [-5.032, 0.47, 17.374], [-0.55, 0.418, 16.53], [-5.612, -7.578, 16.8], [-5.448, -4.137, 16.854], [-8.998, -1.663, 17.483], [-7.735, 1.237, 18.046], [-2.492, -0.153, 18.515], [-3.984, 3.077, 18.089], [-6.08, -1.872, 18.577], [-8.134, -4.6, 18.07], [-6.93, 4.642, 18.264], [-11.836, -3.223, 18.515], [-3.105, -3.51, 18.29], [-5.317, -5.973, 19.24], [-9.009, 3.284, 19.776], [-2.307, 2.287, 20.451], [-8.437, -6.47, 20.919], [-4.339, -7.578, 22.094], [-8.999, -2.41, 20.43], [-4.964, 0.81, 20.725], [-12.002, -5.23, 21.308], [-7.139, -0.728, 23.061], [-3.078, -1.906, 21.706], [-7.226, 2.868, 21.987], [-6.023, -3.856, 21.904], [-10.096, 0.687, 21.302]]}, "structure_relaxed_in_r2scan": {"lattice_angstrom": [[-8.019, 5.671, 0.0], [-4.01, -11.341, 0.0], [-3.121, 0.875, 40.845]], "species": ["As", "Y", "Y", "Y", "Y", "Y", "Y", "Y", "Y", "Y", "As", "As", "As", "Y", "Ga", "As", "Y", "As", "Ga", "Y", "Y", "Y", "Y", "Y", "Y", "As", "As", "Y", "As", "Ga", "As", "Ga", "As", "Y", "Y", "Ga", "Ga", "Y", "Ga", "Ga", "As", "Ga", "Ga", "Ga", "Ga", "As", "As", "As", "As", "Ga", "As", "Ga", "As", "Ga", "As", "Ga", "As", "Ga", "As", "Ga", "As", "Ga", "As", "Ga", "As", "Ga", "As", "Ga", "As", "Ga", "As", "Ga", "As", "Ga", "As", "Ga", "As", "Ga", "As", "Ga", "As", "Ga", "As", "Ga", "As", "Ga", "As", "Ga", "As", "Ga", "As", "Ga", "As", "Ga", "As", "Ga", "As", "Ga", "As", "Ga", "As", "Ga", "As", "Ga", "As", "Ga", "As", "Ga", "As", "Ga", "As", "Ga", "As", "Ga", "As", "Ga", "As", "Ga", "As", "As", "As", "As", "As", "Ga", "Ga", "Ga", "Ga", "Ga", "As", "Ga", "Ga", "Ga", "As", "Ga", "Ga", "As", "As", "As", "As", "Y", "Ga", "As", "Ga", "Y", "Y", "Y", "As", "Y", "Ga", "As", "Ga", "As", "Ga", "Y", "Y", "Y", "Y", "Ga", "Y", "Y", "Y", "Ga", "As", "As", "As", "As", "As", "Ga", "Y", "Y", "Y", "Y", "Y", "Y", "Y", "Y", "Y", "As", "Ga", "Y", "Y", "Y", "Y", "Y", "Y", "Y", "Y", "Y", "Y"], "cartesian_positions_angstrom": [[-6.944, -1.85, -17.016], [-6.135, -4.695, -17.421], [-7.592, 5.952, -17.38], [-4.265, -7.77, -16.982], [-1.218, -5.946, -16.023], [-1.158, -2.428, -15.868], [-2.741, 1.092, -15.826], [-6.22, 1.164, -16.352], [-8.283, -7.154, -16.11], [-9.027, -3.838, -15.55], [-3.619, -4.052, -15.966], [-10.683, -6.119, -14.709], [-10.888, -1.993, -14.504], [-5.405, -1.852, -14.416], [-2.511, -0.947, -13.741], [-6.881, -8.068, -13.68], [-5.248, -5.875, -14.189], [-7.2, -3.86, -13.466], [-7.556, 0.707, -13.654], [-7.847, 3.574, -12.666], [-2.364, -4.271, -13.081], [-4.352, -9.76, -12.998], [-4.33, 1.21, -12.483], [-8.84, -5.976, -12.545], [-9.073, -1.974, -12.29], [-3.868, -6.274, -11.692], [-5.479, -1.11, -11.45], [-5.588, -3.953, -11.174], [-1.863, -2.964, -10.577], [-5.482, 3.208, -10.668], [-1.964, 1.164, -10.288], [-7.661, 5.463, -10.378], [-10.048, -3.962, -10.318], [-7.396, 0.904, -10.424], [-6.225, -7.423, -10.65], [-3.342, -0.887, -10.186], [-8.035, -5.393, -9.844], [-2.929, -5.265, -9.24], [-7.305, -2.29, -9.758], [-5.437, -3.551, -8.331], [-8.492, -0.835, -8.253], [-6.187, -8.766, -8.051], [-6.029, 2.74, -8.154], [-10.159, -2.812, -8.054], [-1.826, -2.541, -7.891], [-7.832, 4.423, -8.055], [-4.007, -1.49, -7.915], [-4.265, -7.276, -7.968], [-8.066, -7.105, -7.984], [-4.01, 0.0, -6.015], [-6.015, -4.253, -6.015], [-8.019, -5.671, -6.015], [-6.015, 1.418, -6.015], [-4.01, -11.341, -6.015], [-2.005, -4.253, -6.015], [-4.01, -5.671, -6.015], [-2.005, 1.418, -6.015], [-8.019, 0.0, -6.015], [-10.024, -4.253, -6.015], [-6.015, -8.506, -4.01], [-4.01, -1.418, -4.01], [-6.015, -2.835, -4.01], [-8.019, -7.088, -4.01], [-10.024, -2.835, -4.01], [-8.019, 4.253, -4.01], [-2.005, -2.835, -4.01], [-4.01, -7.088, -4.01], [-6.015, 2.835, -4.01], [-8.019, -1.418, -4.01], [-4.01, -5.671, -2.005], [-2.005, 1.418, -2.005], [-4.01, 0.0, -2.005], [-6.015, -4.253, -2.005], [-8.019, 0.0, -2.005], [-10.024, -4.253, -2.005], [0.0, 0.0, -2.005], [-2.005, -4.253, -2.005], [-8.019, -5.671, -2.005], [-6.015, 1.418, -2.005], [-2.005, -2.835, 0.0], [-4.01, -7.088, 0.0], [-6.015, -8.506, 0.0], [-4.01, -1.418, 0.0], [-6.015, 2.835, 0.0], [-8.019, -1.418, 0.0], [-10.024, -2.835, 0.0], [-8.019, 4.253, 0.0], [-6.015, -2.835, 0.0], [-8.019, -7.088, 0.0], [0.0, 0.0, 2.005], [-2.005, -4.253, 2.005], [-4.01, -5.671, 2.005], [-6.015, -9.924, 2.005], [-8.019, -5.671, 2.005], [-6.015, 1.418, 2.005], [-8.019, 0.0, 2.005], [-10.024, -4.253, 2.005], [-4.01, 0.0, 2.005], [-6.015, -4.253, 2.005], [-10.024, -2.835, 4.01], [-8.019, 4.253, 4.01], [-2.005, -2.835, 4.01], [-4.01, -7.088, 4.01], [-6.015, -2.835, 4.01], [-8.019, -7.088, 4.01], [-6.015, 2.835, 4.01], [-8.019, -1.418, 4.01], [-6.015, -8.506, 4.01], [-4.01, -1.418, 4.01], [-8.019, 0.0, 6.015], [-10.024, -4.253, 6.015], [0.0, 0.0, 6.015], [-2.005, -4.253, 6.015], [-4.01, 0.0, 6.015], [-6.015, -4.253, 6.015], [-8.019, -5.671, 6.015], [-6.015, 1.418, 6.015], [-4.01, -5.671, 6.015], [-2.005, 1.418, 6.015], [-7.936, 4.089, 7.84], [-7.984, -7.094, 8.02], [-3.988, -6.942, 8.145], [-8.072, -1.412, 8.023], [-5.887, 2.716, 8.047], [-2.048, -2.768, 7.924], [-5.936, -8.44, 7.979], [-6.07, -2.843, 8.054], [-10.096, -2.855, 8.099], [-4.036, -1.38, 8.074], [-8.016, 5.366, 9.833], [-4.147, -5.513, 10.278], [-8.065, 0.165, 9.915], [-6.176, -4.087, 10.167], [-8.133, -6.064, 10.264], [-3.591, -0.01, 10.179], [-10.124, -4.34, 10.065], [-1.948, -3.962, 10.046], [-1.756, 1.466, 9.91], [-5.894, 1.381, 10.148], [-5.577, -1.535, 11.629], [-8.53, 3.573, 11.619], [-8.353, -0.925, 12.166], [-4.554, -6.388, 12.719], [-5.121, 2.991, 12.425], [-4.147, -9.841, 12.228], [-8.338, -3.879, 12.289], [-4.892, 0.326, 13.701], [-10.434, 1.395, 12.823], [-2.718, -0.874, 12.733], [-6.288, -8.091, 13.009], [-5.446, -4.128, 13.564], [-9.993, -5.927, 13.58], [-10.267, -1.756, 13.509], [-7.608, -0.17, 14.809], [-8.401, 4.072, 14.592], [-2.751, 1.535, 15.168], [-4.196, -1.994, 15.234], [-7.31, -3.119, 15.312], [-3.503, -6.021, 15.778], [-7.33, -6.237, 14.952], [-10.233, -3.901, 15.468], [-5.728, 3.036, 15.703], [-9.767, 1.872, 15.715], [-4.996, 0.486, 17.295], [-0.525, 0.433, 16.53], [-5.707, -7.543, 16.848], [-5.458, -4.104, 16.874], [-9.055, -1.576, 17.517], [-7.679, 1.393, 17.888], [-2.471, -0.173, 18.53], [-4.034, 3.106, 18.171], [-6.109, -1.852, 18.582], [-8.144, -4.552, 18.037], [-6.912, 4.743, 18.35], [-11.814, -3.196, 18.532], [-3.111, -3.545, 18.338], [-5.369, -5.943, 19.278], [-8.996, 3.264, 19.774], [-2.371, 2.365, 20.521], [-8.521, -6.362, 20.913], [-4.341, -7.545, 22.096], [-9.015, -2.515, 20.443], [-4.945, 0.742, 20.713], [-12.167, -5.201, 21.333], [-7.102, -0.742, 23.046], [-3.12, -1.985, 21.677], [-7.18, 2.877, 21.948], [-6.051, -3.844, 21.913], [-9.925, 0.627, 21.254]]}}], "notes_on_the_results": {"notes": ["in cell 1 the two interfaces together are rich in the semiconductor's anions, as the search could choose among a face's endings and add atoms; a real contact with fewer to draw on could have another barrier", "in cell 1 none of the contact's atoms is clear of the semiconductor's, so the Fermi level is the reacted layer's, which needn't be a metal", "the chemical potentials given are in the middle of the range that the two crystals allow; the search could add or remove atoms at those, as if from a reservoir, and the interface energy includes what that gained; had the two crystals been their only source, with pure elements left over, the same cells would give about −3.3 J/m², or less if those elements reacted in turn", "in its cell the two crystals have mixed, so the interface isn't abrupt: the barrier there is that of the mixed layer found, and not of the contact's own crystal and face, and the interface energy includes the heat of that reaction, as far as this thin cell and short search let it go", "in cell 1 the thin contact has sheared, changed its structure or lost its order, as most atoms in its middle have left its crystal's sites, and the interface energy includes what that gained", "the calculated gap is 0.2 to 0.4 eV narrower than the measured one"]}, "run_times": ["structure search with the learned potential PET-MAD, 2 runs (189 to 190 atoms): 668 to 796 s each on 16 vCPUs (AMD EPYC).", "r²SCAN relaxation in our DFT code (189 atoms): 281 s on 60 vCPUs (AMD EPYC).", "r²SCAN single point in our DFT code (189 atoms): 364 s on 60 vCPUs (AMD EPYC)."]}